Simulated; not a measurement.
{"formula": "HfPt5Al", "space_group": "P4/mmm", "property": "Bader charges", "method": {"name": "r²SCAN, with Bader's analysis of the density", "program": "our DFT code", "known_error": "In our tests on over 100 crystals, our DFT code's and VASP's mean charges of an element differed by 0.01 e in the median, and by about 0.3 e at most, in perchlorates, where our DFT code's match a calculation with all the electrons."}, "notes": ["Sites are numbered by element in the order of the structure's list, and are given only where an element's atoms differ by 0.05 e or more.", "A Bader charge is not an oxidation state: in a salt it's usually smaller, and in an alloy it also counts how the atoms share the space.", "Our own script averages the atoms' charges, and gives any maximum of the density on a bond between two like atoms of a non-metal or metalloid to those atoms.", "Electrons between the atoms, as in an electride, count as an atom's unless the density has a maximum there.", "The values leave out spin–orbit coupling."], "structure": {"cell": {"a": 3.996, "c": 7.073}, "sites": [["Hf", "1a", 0, 0, 0], ["Pt", "1c", 0.5, 0.5, 0], ["Pt", "4i", 0, 0.5, 0.2836], ["Al", "1d", 0.5, 0.5, 0.5]], "relaxed_in": "r²SCAN", "starting_structure": "a calculated one from the Alexandria database"}, "values": {"mean_charges_e": {"Hf": 2.01, "Pt": -0.85, "Al": 2.22}, "charges_of_unlike_sites_e": {"Pt1": -0.62, "Pt2": -0.9}, "mean_basin_volumes_Å3": {"Hf": 11.3, "Pt": 19.4, "Al": 4.4}}, "ground_state": {"method": "r²SCAN", "program": "our DFT code", "energy_above_hull_meV_per_atom": 16, "magnetic_order": "none"}, "run_times": {"this_property": ["Our DFT code, r²SCAN single point with Bader charges (7 atoms, 810 k-points): 24 s on 4 vCPUs (AMD EPYC)."]}}